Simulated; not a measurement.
{"formula": "Sr6CuSb2", "space_group": "P-62m", "property": "Bader charges", "method": {"name": "r²SCAN+rVV10, with Bader's analysis of the density", "program": "our DFT code", "known_error": "In our tests on over 100 crystals, our DFT code's and VASP's mean charges of an element differed by 0.01 e in the median, and by about 0.3 e at most, in perchlorates, where our DFT code's match a calculation with all the electrons."}, "notes": ["Sites are numbered by element in the order of the structure's list, and are given only where an element's atoms differ by 0.05 e or more.", "A Bader charge is not an oxidation state: in a salt it's usually smaller, and in an alloy it also counts how the atoms share the space.", "Our own script averages the atoms' charges, and gives any maximum of the density on a bond between two like atoms of a non-metal or metalloid to those atoms.", "Electrons between the atoms, as in an electride, count as an atom's unless the density has a maximum there.", "The values leave out spin–orbit coupling."], "caution": "The crystal's structure or ground state is in some doubt; see the notes after the results.", "values": {"mean_charges_e": {"Sr": 1.2, "Cu": -2.81, "Sb": -2.19}, "charges_of_unlike_sites_e": {"Sr1": 1.26, "Sr2": 1.14}, "mean_basin_volumes_Å3": {"Sr": 24.8, "Cu": 59.4, "Sb": 58.3}}, "structure": {"cell": {"a": 8.81, "c": 4.833}, "sites": [["Sr", "3f", 0.4151, 0, 0], ["Sr", "3g", 0.7505, 0, 0.5], ["Cu", "1a", 0, 0, 0], ["Sb", "2d", "1/3", "2/3", 0.5]], "relaxed_in": "r²SCAN+rVV10", "starting_structure": "a calculated one from the Alexandria database"}, "ground_state": {"method": "r²SCAN+rVV10", "program": "our DFT code", "energy_above_hull_meV_per_atom": 89, "magnetic_order": "none"}, "notes_on_the_results": {"notes": ["The remaining notes are on the crystal's structure and ground state.", "No moments are counted, by the atomic spheres and the net moment, but the run that gives the ground state's energy is spin-polarised, which the real crystal may not be. Its spin density's absolute value adds up to 0.13 μB per atom. Other results here may be for a state without spin."]}, "run_times": {"this_property": ["Our DFT code, r²SCAN+rVV10 single point with Bader charges, 2 runs (9 atoms, 360 k-points, spin-polarised): 60 to 72 s each on 16 vCPUs (AMD EPYC)."]}}